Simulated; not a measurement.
{"formula": "BaEuI2F2", "space_group": "P4mm", "property": "magnetocrystalline anisotropy and orbital moments", "method": {"name": "r²SCAN with spin–orbit coupling, in the projected form, by second variation, and then self-consistently", "program": "dft", "known_error": "On insulators of Gd and Eu in our tests, the results that passed our checks missed the measured anisotropy by up to 0.4 meV for each such atom. r²SCAN has no unique form for spins that can tilt. On 60 random magnets with small cells, in the DFT code but with older PAW data and coarser k-meshes, the spin–orbit part in its multicollinear form, which we trust less, differed from the projected form's by a median of 21%, and had the other sign for 6."}, "notes": ["These values belong to the calculated collinear order, which may well not be the real one, and another order would have others.", "A half-filled f shell has next to no orbital moment, so its own anisotropy is small. In our tests on gadolinium and on compounds of it and of europium, the results that passed our checks missed the measured anisotropy by up to 0.4 meV for each such atom in insulators, in r²SCAN, and by up to 1.8 in metals, in PBEsol. Semilocal functionals put europium's filled f levels too high, so where they come near the Fermi level the miss can be larger. In our tests on its compounds they mostly came so near that no result passed them.", "The anisotropy is for 0 K, and includes the dipolar energy. We haven't tested the orbital moments against measurements.", "An element's sites are numbered as they come in the structure.", "The remaining notes are on the crystal's structure and ground state.", "r²SCAN can make the volume of a compound of divalent Eu 5% too small.", "r²SCAN puts europium's filled 4f states too high, so the real gap may be much wider than r²SCAN's.", "With spin–orbit coupling a gap in r²SCAN+rVV10 is usually too narrow, so it needn't be nearer the real one than the gap without.", "r²SCAN+rVV10 can choose the wrong magnetic order, or give one to a crystal that really has none."], "caution": "Some of these results are doubtful; see the notes after them.", "structure": {"cell": {"a": 4.444, "c": 8.152}, "sites": [["Ba", "1a", 0, 0, 0], ["Eu", "1b", 0.5, 0.5, 0.33], ["I", "1a", 0, 0, 0.5032], ["I", "1b", 0.5, 0.5, 0.8128], ["F", "2c", 0.5, 0, 0.1759]], "relaxed_in": "r²SCAN+rVV10", "starting_structure": "a calculated one from the Open Quantum Materials Database"}, "values": {"anisotropy_constant_MJ_per_m3": 0.027, "anisotropy_energy_meV_per_magnetic_atom": 0.027, "easy_axis": "c", "direction_is_clear_of_the_known_error": false, "spin_magnetisation_T": 0.51, "orbital_moments_μB": {"spins along c": {"Eu": -0.004, "I1": 0.003}, "spins along a": {"Eu": -0.001, "I1": 0.003}}}, "ground_state": {"method": "r²SCAN+rVV10", "program": "dft", "energy_above_hull_meV_per_atom": 23, "magnetic_order": "ferromagnetic", "kind_of_order_is_decided_in_this_method": false}, "notes_on_the_results": {"notes": ["Spin–orbit coupling is added to the collinear state by second variation, and then self-consistently. In r²SCAN the spin moments within atomic spheres are Eu 6.80 μB. Without spin–orbit coupling, and on a rough k-mesh, the gap is about 1.4 eV. With the coupling, the narrowest in the self-consistent runs is 1.08 eV.", "The easy axis comes out as c. Spins at right angles to it, along a, cost 0.0272 meV per magnetic atom more, so K = 0.0270 MJ/m³, to within about 0.0114 from the k-points and their smearing. K is less than semilocal functionals can miss by for half-filled f shells, so which direction is easier isn't settled.", "In meV per magnetic atom, the energy along a less that along c is made of +0.121 from spin–orbit coupling in second variation, +0.008 from making it self-consistent and −0.102 from the dipolar fields between the atoms (without a sample's shape). Half the change in each element's spin–orbit energy is Ba +0.000, Eu +0.109, I +0.002, F +0.002. That splits what two elements cause together equally between them, and would add up to the first part if second order were exact.", "Orbital moments are means over a site's atoms, projected on orthogonalised (Löwdin) atomic orbitals, in second variation, and positive where parallel to the atom's spin.", "The anisotropy field 2|K|/M would be 0.134 T and the hardness 0.36, but no field, magnetic hardness or energy product is given as a value, since K's sign isn't settled.", "The dipolar part is summed over the spin density of the run without spin–orbit coupling. It leaves out each atom's field on itself, taking an atom to be all the points that lie nearest to it. With touching spheres as the atoms, it would be −0.101 meV per magnetic atom, in place of −0.102.", "In its projected form, r²SCAN sees the spin density only along the direction that is being tested, so a tilt of the spins away from that direction has no exchange field.", "The finest k-mesh has 600 points, with a smearing of 0.05 eV. The directions are compared by their free energies at that smearing. The PAW data and the cutoff, of 627 eV, are the defaults of the DFT code.", "The remaining notes are on the crystal's structure and ground state.", "The crystal's strongest bonds, judged by their lengths, formed layers before its relaxation, and now form a three-dimensional network.", "The magnetic order is undecided, since the lowest states are too close to rank with confidence.", "The gap depends on the order: in r²SCAN+rVV10 and on the same k-points, another state, with opposed spins and no net moment, has a gap that is 0.08 eV wider."]}, "run_times": {"this_property": ["r²SCAN single point (6 atoms, 75 k-points, spin-polarised): 18 s on 8 vCPUs (Intel Xeon).", "NumPy and SciPy, dipolar sum over the spin density: 5 s on 8 vCPUs (Intel Xeon).", "r²SCAN single point with force-theorem magnetic anisotropy, continued from the converged state (6 atoms, 75 k-points, 600-point k-mesh for the non-self-consistent bands, spin-polarised): 98 s on 8 vCPUs (Intel Xeon).", "r²SCAN+SOC single point, 2 runs (6 atoms, 600 k-points, non-collinear): 2.2 to 5.1 min each on 8 vCPUs (Intel Xeon).", "Together these used 75 vCPU-minutes."]}}